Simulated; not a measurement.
{"formula": "Ca5Au12Al2", "space_group": "C2/m", "property": "electric field gradients and quadrupole couplings", "method": {"name": "r²SCAN", "program": "dft", "known_error": "These runs use's own PAW data, which differ from the ground state's."}, "notes": ["The gradients are for atoms at rest. Vzz is the tensor's principal value of largest size. A coupling is the size of eQVzz/h, for the isotope's tabulated quadrupole moment Q (Stone, IAEA, INDC(NDS)-0833, 2021). A site's number counts its element's sites in the structure's order.", "Spin–orbit coupling is left out, which can move the gradients at and beside Au. In our tests it moved some heavy elements' by next to nothing, and Bi's in Bi₂Se₃ by over half."], "caution": "Some of these results are doubtful; see the notes after them.", "values": {"sites": {"Ca1": {"Vzz_1e21_V_per_m2": -2.35, "asymmetry": 0.14, "isotope": "43Ca", "quadrupole_coupling_size_MHz": 2.32, "highest_NQR_line_MHz": 0.497}, "Ca2": {"Vzz_1e21_V_per_m2": 1.9, "asymmetry": 0.8, "isotope": "43Ca", "quadrupole_coupling_size_MHz": 1.87, "highest_NQR_line_MHz": 0.373}, "Ca3": {"Vzz_1e21_V_per_m2": -3.14, "asymmetry": 0.11, "isotope": "43Ca", "quadrupole_coupling_size_MHz": 3.1, "highest_NQR_line_MHz": 0.664}, "Au1": {"Vzz_1e21_V_per_m2": 14.7, "asymmetry": 0.3, "Vzz_axis": "at 55° to its shortest bond (to Al)", "isotope": "197Au", "quadrupole_coupling_size_MHz": 194, "highest_NQR_line_MHz": 98.6}, "Au2": {"Vzz_1e21_V_per_m2": 14.0, "asymmetry": 0.76, "Vzz_axis": "at 54° to its shortest bond (to Al)", "isotope": "197Au", "quadrupole_coupling_size_MHz": 185, "highest_NQR_line_MHz": 101}, "Au3": {"Vzz_1e21_V_per_m2": 29.3, "asymmetry": 0.24, "Vzz_axis": "at 83° to its shortest bond (to Al)", "isotope": "197Au", "quadrupole_coupling_size_MHz": 388, "highest_NQR_line_MHz": 196}, "Au4": {"Vzz_1e21_V_per_m2": 31.0, "asymmetry": 0.87, "Vzz_axis": "at 79° to its shortest bond (to Au)", "isotope": "197Au", "quadrupole_coupling_size_MHz": 410, "highest_NQR_line_MHz": 229}, "Al": {"Vzz_1e21_V_per_m2": 0.89, "asymmetry": 0.28, "isotope": "27Al", "quadrupole_coupling_size_MHz": 3.16, "highest_NQR_line_MHz": 0.934}}}, "structure": {"cell": {"a": 15.681, "b": 7.485, "c": 6.771, "beta": 94.06}, "sites": [["Ca", "2a", 0, 0, 0], ["Ca", "4i", 0.2421, 0, 0.9261], ["Ca", "4i", 0.3034, 0, 0.4465], ["Au", "4i", 0.0932, 0, 0.5951], ["Au", "4i", 0.4435, 0, 0.7677], ["Au", "8j", 0.1015, 0.3052, 0.8513], ["Au", "8j", 0.1481, 0.1857, 0.2506], ["Al", "4h", 0, 0.2841, 0.5]], "relaxed_in": "r²SCAN", "starting_structure": "a calculated one from the Alexandria database"}, "ground_state": {"method": "r²SCAN", "program": "dft", "energy_above_hull_meV_per_atom": 78, "magnetic_order": "none"}, "notes_on_the_results": {"notes": ["By Löwdin's projections in the DFT code, Au1's d orbitals hold 9.67 electrons, and dxy + dx²−y² − (dxz + dyz)/2 − dz² is −0.01, with z along the axis of Vzz; Au3's d orbitals hold 9.70 electrons, and dxy + dx²−y² − (dxz + dyz)/2 − dz² is −0.01, with z along the axis of Vzz; Au4's d orbitals hold 9.70 electrons, and dxy + dx²−y² − (dxz + dyz)/2 − dz² is −0.02, with z along the axis of Vzz. These counts move charge from anions to cations, so they compare only between sites with like neighbours, and to about 0.03 electron. A positive imbalance makes Vzz more positive, but uneven p orbitals, which aren't counted, often outweigh it.", "The gradient at Au1, Au2, Au3 and Au4 is less sure than the known error says. Those of linear gold(I) were 11 to 38% too small, and those of square-planar gold(III) up to 1.9 mm/s off, most of all where the measured one is near zero.", "At Ca1, Ca2, Ca3 and Al, a coarser mesh of k-points may change the gradient by up to a quarter, or by 0.04 × 10²¹ V/m² where it is small.", "Where the asymmetry is near 1, Vzz's sign and axis say little."]}, "run_times": {"this_property": ["r²SCAN single point with electric field gradients (19 atoms, 480 k-points): 64 s on 16 vCPUs (Intel Xeon).", "r²SCAN single point with electric field gradients on a coarser k-mesh as a check (19 atoms, 240 k-points): 4.8 min on 4 vCPUs (Intel Xeon).", "r²SCAN single point (19 atoms, 240 k-points): 60 s on 16 vCPUs (Intel Xeon).", "Together these used 52 vCPU-minutes."]}}